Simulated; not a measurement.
{"formula": "Gd2O3", "space_group": "Ia-3", "property": "relaxed structure and ground state", "method": {"name": "vdW-DF-cx", "program": "VASP 6.6.1", "in_general": "The crystal is relaxed with density functional theory in VASP, a plane-wave PAW code, using vdW-DF-cx, a nonlocal van der Waals functional, with spin. DFT starts from a learned potential's guess (PET-MAD or PET-OMat) where that lies near the starting structure, and from the starting structure too where the guess goes far. A few collinear magnetic orders are tried wherever a moment survives, and the relaxation keeps the starting symmetry unless such an order lowers it. All this is at 0 K, for perfectly ordered crystals, without zero-point energy, spin–orbit coupling or a Hubbard U. VASP gives the energies, forces and stresses, and our own optimiser moves the atoms and the cell, with the stress corrected for the finite cutoff."}, "structure": {"cell": {"a": 10.758}, "sites": [["Gd", "8a", 0, 0, 0], ["Gd", "24d", 0.2815, 0, 0.25], ["O", "48e", 0.0993, 0.1408, 0.6292]], "relaxed_in": "vdW-DF-cx", "starting_structure": "a measured one from the Crystallography Open Database", "before_relaxation": {"space_group": "Ia-3", "cell": {"a": 10.811}, "sites": [["Gd", "8a", 0, 0, 0], ["Gd", "24d", 0.2793, 0, 0.25], ["O", "48e", 0.0986, 0.139, 0.624]]}}, "values": {"volume_Å3_per_atom": 15.56, "density_g_per_cm3": 7.74, "formation_energy_eV_per_atom": -3.595, "band_gap_eV": 3.15, "least_direct_gap_eV": 3.22, "magnetic_order": "ferrimagnetic", "net_spin_moment_μB_per_formula_unit": 0.0, "largest_atomic_spin_moment_μB": 6.79}, "measured": ["Measured at 293 K: a = 10.811 Å (Delacotte et al., Chemistry of Materials, 2022; COD 4004084). The relaxed volume is 1.5% smaller. In the measured cell, the relaxed fractional coordinates put every atom within 0.06 Å of its measured place."], "notes_on_the_results": {"notes": ["Relaxed Gd₂O₃: space group Ia-3, 40 atoms in the primitive cell, 15.56 Å³ per atom, 7.74 g/cm³", "Neighbours: Gd1 has 6 O at 2.32 Å [GdO₆ octahedron, angles 79 to 101°]. Gd2 has 6 O (2 at 2.28, 2 at 2.29 and 2 at 2.37 Å). O has 4 Gd at 2.28 to 2.37 Å. The shortest Gd–Gd distance is 3.57 Å.", "Formation energy: −3.595 eV per atom, from hcp Gd (space group P6_3/mmc, antiferromagnetic in vdW-DF-cx, unlike the real metal) and O₂ molecules.", "Magnetism: ferrimagnetic, with no net moment. Its opposed Gd moments are equal, as in an antiferromagnet, and it counts as ferrimagnetic only because no symmetry relates their sites. Spins are opposed in 2/3 of the Gd1–Gd2 pairs at 3.57 Å and in 2/3 of the Gd2–Gd2 pairs at 3.59 Å. The moments within atomic spheres, whose radii are about 0.4 of each atom's shortest bond and so grow with it, are Gd1 6.79; Gd2 6.78 and −6.78 μB.", "No state is clearly lower than this one, of those found from nine collinear starts. On the structure relaxed from parallel spins, rougher runs with fewer k-points give the states these energies in meV per Gd, by the share of pairs that are opposed: 2/3 of Gd1–Gd2 at 3.57 Å and 1/3 of Gd1–Gd1 at 5.38 Å, −10.4; half of Gd1–Gd2 at 3.57 Å and 1/3 of Gd1–Gd1 at 5.38 Å, −9.3; this order (2/3 of Gd1–Gd2 at 3.57 Å and none of Gd1–Gd1 at 5.38 Å), −9.2; all of Gd1–Gd2 at 3.57 Å and none of Gd1–Gd1 at 5.38 Å, −6.7; parallel, 0. With the full k-points, and relaxed only where that promised a gain, this state lies 9.3 meV per Gd below parallel spins. Relaxing this order promised next to no gain, so its structure is the one to which the parallel start relaxed. The list leaves out further states, from −9.2 up.", "Band gap (vdW-DF-cx): 3.15 eV, indirect, from H to Γ. Both edges belong to the spin of the positive moments. The least direct gap within one spin is 3.22 eV, at Γ."]}, "run_times": {"this_calculation": ["The learned potential PET-OMat, first guess at the structure, which DFT may not use (40 atoms): 10 s on 4 vCPUs (AMD EPYC).", "VASP, vdW-DF-cx single point, 13 runs (spin-polarised): from 4.4 min (40 atoms, 2×2×2 k-mesh, light settings) to 85 min (80 atoms, 16 k-points) on 32 vCPUs, summing to 4.0 h.", "The learned potential PET-OMat, finite-difference Hessian to precondition DFT's relaxation (40 atoms): 10 s on 4 vCPUs (Intel Xeon).", "VASP, vdW-DF-cx relaxation (40 atoms, 2×2×2 k-mesh, spin-polarised, 3 steps): 18 min on 32 vCPUs (AMD EPYC).", "VASP, vdW-DF-cx single point with band energies (40 atoms, 32 k-points, bands at 87 k-points, spin-polarised): 89 min on 32 vCPUs (AMD EPYC).", "Together these used 185 vCPU-hours."]}}